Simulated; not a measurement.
{"formula": "ScNi2In2", "space_group": "P4/nmm", "property": "Bader charges", "method": {"name": "r²SCAN, with Bader's analysis of the density", "program": "our DFT code", "known_error": "In our tests on over 100 crystals, our DFT code's and VASP's mean charges of an element differed by 0.01 e in the median, and by about 0.3 e at most, in perchlorates, where our DFT code's match a calculation with all the electrons."}, "notes": ["Sites are numbered by element in the order of the structure's list, and are given only where an element's atoms differ by 0.05 e or more.", "A Bader charge is not an oxidation state: in a salt it's usually smaller, and in an alloy it also counts how the atoms share the space.", "Our own script averages the atoms' charges, and gives any maximum of the density on a bond between two like atoms of a non-metal or metalloid to those atoms.", "Electrons between the atoms, as in an electride, count as an atom's unless the density has a maximum there."], "caution": "The crystal's structure or ground state is in some doubt; see the notes after the results.", "values": {"mean_charges_e": {"Sc": 1.58, "Ni": -0.66, "In": -0.13}, "charges_of_unlike_sites_e": {"Ni1": -0.32, "Ni2": -1.0, "In1": -0.08, "In2": -0.18}, "mean_basin_volumes_Å3": {"Sc": 13.0, "Ni": 17.5, "In": 21.2}}, "structure": {"origin_choice": 2, "cell": {"a": 3.942, "c": 11.649}, "sites": [["Sc", "2c", 0.25, 0.25, 0.2745], ["Ni", "2a", 0.75, 0.25, 0], ["Ni", "2c", 0.25, 0.25, 0.6508], ["In", "2b", 0.75, 0.25, 0.5], ["In", "2c", 0.25, 0.25, 0.8625]], "relaxed_in": "r²SCAN", "starting_structure": "a guess, made by putting other elements into a known structure and scaling its cell"}, "ground_state": {"method": "r²SCAN", "program": "our DFT code", "energy_above_hull_meV_per_atom": 239, "magnetic_order": "none"}, "notes_on_the_results": {"notes": ["The remaining notes are on the crystal's structure and ground state.", "The crystal's relaxation moved far from the starting structure.", "Another structure of this formula, one from Alexandria in space group P-3m1, lies 226 meV per atom below the crystal."]}, "run_times": {"this_property": ["Our DFT code, r²SCAN single point with Bader charges (10 atoms, 486 k-points): 42 s on 4 vCPUs (Intel Xeon)."]}}